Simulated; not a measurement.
{"property": "core-level binding energies and their shifts (XPS)", "surface": "bare Ir(111)", "species": "PH3 (phosphine), adsorbed whole. Its P is bonded to 1 Ir of the surface.", "structure_from": "r²SCAN+rVV10 in our DFT code relaxed it, after a search with a learned potential. It's the lowest structure found in which the adsorbate stays whole, but the search also met a lower product of a reaction. In that functional it lies at -2.10 eV from the clean slab and the free adsorbate.", "series": ["Core levels after adsorption of the hydrides of Si, P, S and Cl on bare Ir(111), changing the element", "Core levels after adsorption of the hydrides of group 15 on bare Ir(111), changing the element", "Core levels after adsorption of the compounds MH3 on bare Ir(111), changing the central atom M", "Core levels after adsorption of PH3 on the close-packed faces of bare metals, changing the metal"], "slab": "The slab was cut from the bulk crystal, with 4 atomic layers. The lowest 2 are held at the bulk's places. Here its cell has 64 Ir, P and 3 H in all, on 1.02 nm², which makes 0.98 of the added species per nm².", "definition": "A binding energy is the energy that takes one electron out of that atom's core shell, with the other electrons relaxed and the nuclei held, as in the main line of an X-ray photoelectron spectrum (XPS). It counts from the Fermi level. For a shift from a gas, the clean face's work function is added. A shift is this line less the other, so that a positive one is a higher binding energy. Its initial-state part is the change in the depth of the shell's Kohn–Sham level without a hole, and its final-state part is the rest, which is negative where the hole is better screened. Satellites, multiplets and vibrations are left out.", "method": "Plane-wave PAW DFT in VASP 6.6.1, in r²SCAN, RPBE and PBEsol, all on that one structure, with a cutoff of 450 eV, real-space projectors, Gaussian smearing of 0.15 eV, a shifted 3×3 mesh, and the Coulomb kernel cut off across the vacuum. The PAW files are Ir, P_GW and H. Each energy is the difference of two self-consistent total energies, with and without the hole (ΔSCF). The hole is spherical and has no spin, and the rest of the core is frozen. The runs have no spin. The electron goes to the Fermi level. Our own classical correction, for a charge and its mirror image with the calculated dipole, takes out the repulsion of the hole's periodic images. Charges are Bader's, from critic2, and count the hole's own. They're only a rough guide to a shift, since a hole makes its atom's basin swell, and the border between two atoms of one element moves easily. So a species' gain of Bader electrons overstates what the hole draws from the slab, most of all where its atom is bonded to the surface. A bond here is a distance within about 0.4 Å of the sum of two covalent radii.", "scale": "The calculation gives only differences, so each functional is made to match one measured line of each element, which no shift depends on: P 2p3/2 at 137.04 eV in PH3 gas (our estimate from the 136.87 eV of Perry et al., 1974, on a later calibration); Ir 4f7/2 at 60.8 eV from the Fermi level in iridium (as given by the X-Ray Data Booklet).", "known_errors": "Our lab check was on faces of metals, clean and with atoms or small molecules. r²SCAN missed 19 measured shifts of the substrate's own top atoms by 0.07 eV on average, or 20% of their mean size (RPBE by 0.06 eV and PBEsol by 0.06 eV), and by 0.1 at most, and had the right sign in 15 of the 15 of 0.2 eV or more. It missed 34 binding energies by 0.20 eV on average, or 0.05% (RPBE by 0.26 eV and PBEsol by 0.27 eV), and by 0.7 at most. In a change of those from one species or surface to another it missed by 0.29 eV, or 23% of the changes' mean size. That met our own marks. It had no case like this one, with such a species on this sort of substrate, so these values' errors may be larger. On the molecules by which we chose the PAW files, r²SCAN's shifts differed on average from those of all-electron PySCF, whose whole core relaxes, by 0.25 eV for P (7%; 6 molecules; 0.10 eV in the final-state part alone). No all-electron calculation has tested the frozen core of Ir. In tests on Al, Cu or Ru, a line moved by 0.02 eV on average and 0.07 at most with the holes twice as far apart, at the same coverage (6 holes, in PBEsol); by 0.01 eV on average and 0.02 at most with a finer k-mesh (6 holes, in PBEsol); by 0.04 eV on average and 0.14 at most with a cutoff of 600 eV and exact projectors (6 holes, in r²SCAN). At the top of a tall species the holes' distance moved one by 0.11 eV. No thicker slab of a metal was tested. No shift of a surface species from a free molecule was checked against measurements, and such a one also has the error of the face's vacuum level. The lines are for this coverage, and include the field of the species in the other cells. In three PBEsol tests outside metals, a quarter of the coverage moved a line by 0.14 to 0.37 eV, or 14 to 27% of the species' change to the vacuum level. A line also depends on its structure: bonds 0.02 Å shorter moved one molecule's Hf 4f by 0.22 eV.", "substrate": {"about": "Its own lines are of a hole in a supercell of 64 atoms of the bulk crystal, at the slab's calculated lattice. The scales' crystals have lattices of their own, so even a pure metal's line can differ a little from the one that sets its scale.", "binding_energy_eV": {"Ir 4f7/2": {"r²SCAN": 60.81, "RPBE": 60.81, "PBEsol": 60.81}}, "clean_face's_work_function_eV": {"r²SCAN": 5.56, "RPBE": 5.35, "PBEsol": 5.64}, "work_function_with_the_species_in_r²SCAN_eV": 4.74}, "lines": [{"line": "P 2p3/2", "atom": "P1", "which_is": "P in PH3, bonded to 3 H, and to Ir of the surface", "atoms_like_it_with_itself": 1, "bond_lengths_ang": {"H": [1.41, 1.41, 1.41], "surface Ir": [2.23]}, "height_over_the_clean_face's_outermost_heavy_atom_ang": 2.4, "binding_energy_eV": {"r²SCAN": 130.85, "RPBE": 130.84, "PBEsol": 130.74}, "shifts": [{"from": "free PH3's P bonded to 3 H", "eV": {"r²SCAN": -0.62, "RPBE": -0.85, "PBEsol": -0.66}, "initial-state_part_in_r²SCAN_eV": 2.53, "final-state_part_in_r²SCAN_eV": -3.15}], "in_r²SCAN": {"bader_charge_without_and_with_the_hole_e": [1.76, 0.34], "species'_gain_of_bader_electrons_with_the_hole": 0.8, "correction_for_the_hole's_images_already_included_eV": -0.03}}, {"line": "Ir 4f7/2", "atom": "Ir2", "which_is": "surface Ir bonded to 9 Ir, and to P of the species", "atoms_like_it_with_itself": 1, "bond_lengths_ang": {"Ir": "2.74 to 2.78", "species P": [2.23]}, "height_over_the_clean_face's_outermost_heavy_atom_ang": 0.1, "binding_energy_eV": {"r²SCAN": 60.73, "RPBE": 60.71, "PBEsol": 60.69}, "shifts": [{"from": "the substrate's own line", "eV": {"r²SCAN": -0.08, "RPBE": -0.1, "PBEsol": -0.12}, "initial-state_part_in_r²SCAN_eV": -0.34, "final-state_part_in_r²SCAN_eV": 0.26}], "in_r²SCAN": {"bader_charge_without_and_with_the_hole_e": [-0.17, -0.31], "correction_for_the_hole's_images_already_included_eV": 0.0}}], "agreement_of_the_functionals": {"shifts_whose_sign_they_agree_on": 1, "shifts_whose_sign_they_disagree_on": 0, "other_shifts_within_0.1_eV_of_zero_in_one_or_more": 1, "their_mean_span": "0.13 eV, or 38% of the shifts' mean size"}, "clean_face's_top_atoms'_binding_energies_in_r²SCAN_eV": ["Ir bonded to 9 Ir, 0.0 Å deep: 60.34", "Ir bonded to 12 Ir, 2.2 Å deep: 60.96"], "structure": {"about": "In Å, with z along the outward normal. The atoms with lines are numbered, and the rest of the species and the slab's nearest atoms follow.", "cell_ang": [[10.844, 0.0, 0.0], [-5.422, 9.391, 0.0], [0.0, 0.0, 20.0]], "atoms": ["P1 0.00 0.00 0.00", "Ir2 0.01 0.00 -2.23", "H -1.09 0.61 0.66", "H 0.01 -1.24 0.66", "H 1.07 0.64 0.67", "Ir -1.36 2.37 -2.38", "Ir 1.38 -2.37 -2.38", "Ir 2.74 -0.01 -2.38", "Ir 1.37 2.36 -2.38", "Ir -2.73 -0.01 -2.38", "Ir -1.36 -2.37 -2.38", "Ir -1.34 0.77 -4.53", "Ir 0.01 -1.56 -4.53", "Ir 1.35 0.77 -4.53"]}, "run_times": ["the ground state of a slab in VASP, in PBEsol and then RPBE and then r²SCAN (68 atoms): 1,640 s on 16 vCPUs (AMD EPYC).", "a core hole of a slab in VASP, in PBEsol and then RPBE and then r²SCAN, 2 runs (68 atoms): 1,698 to 2,830 s each on 16 vCPUs (AMD EPYC)."]}